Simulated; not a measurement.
{"series": "Core levels of the products of the adsorption of Cr(CO)6 on bare silicides and aluminides", "what_changes": "the compound", "about": "These values are gathered from the members' own records, and the series may have further members that aren't given here. A pair of members is compared in the methods that have both. The methods disagree on it if two put it in opposite orders, each by more than any stated margin, and it's otherwise too close to tell if one is within that margin. Signs are counted likewise. A percentage is null where the mean size is within the margin. Agreement between methods doesn't show that they're right.", "quantities": [{"quantity": "Cr 2p3/2 binding energy from the Fermi level, in eV", "methods_and_checks": ["Plane-wave PAW DFT in VASP 6.6.1, as the difference of total energies with and without a core hole, corrected on a surface for the hole's periodic images. Each functional takes the same structure, which r²SCAN+rVV10 in our DFT code relaxed, mostly from a learned potential's proposal. Each element's binding energies are tied to one measured line, so the functionals' agreement on their size shows little, and it's their changes between members that test them. The runs have a frozen core, and on our test molecules r²SCAN's 2p shifts of Al, Si, P and S were on average 6 to 7% larger than all-electron PySCF's, by up to 0.6 eV, and some metals' were off by as large a share or more. A small shift whose initial- and final-state parts nearly cancel can be off by a larger one. A member with unlike atoms of an element gives the sort that its note names. Unless the quantity names an element, that atom can be of another element from one member to the next, as the one that binds comes first. Outside metals each face has its own zero, its vacuum level, so a change of binding energy between faces includes that of their potentials, and spectra wouldn't show it as it stands. Members can differ in their site and coverage, and their own records have the known errors."], "members": [{"member": "bare NiSi(010), in the setting Pnma, whose b is the shortest axis", "note": "2p3/2 of Cr in C5CrO5, bonded to 5 C, and to Si and Ni of the surface; its sort is unchecked against measurements", "r²SCAN": 574.6, "RPBE": 574.62, "PBEsol": 574.58}, {"member": "bare NiAl(110)", "note": "2p3/2 of Cr in C5CrO5, bonded to 5 C and O; its sort is unchecked against measurements", "r²SCAN": 574.14, "RPBE": 574.22, "PBEsol": 574.18}, {"member": "bare RuAl(110)", "note": "2p3/2 of Cr in C5CrO5, bonded to 5 C and O, and to 2 Al of the surface; its sort is unchecked against measurements", "r²SCAN": 573.79, "RPBE": 573.9, "PBEsol": 573.88}], "agreement": {"margin": 0.1, "all methods": {"on_each_member's_sign": {"agree": 3, "disagree": 0}, "on_each_pair's_order": {"agree": 3, "disagree": 0}}, "RPBE against r²SCAN": {"on_each_member's_sign": {"agree": 3, "disagree": 0}, "on_each_pair's_order": {"agree": 3, "disagree": 0}, "mean_difference": 0.07, "mean_absolute_difference_as_percent_of_the_mean_size": 0.0, "mean_absolute_difference_in_changes_between_members_as_percent_of_their_mean_size": 11.1}, "PBEsol against r²SCAN": {"on_each_member's_sign": {"agree": 3, "disagree": 0}, "on_each_pair's_order": {"agree": 3, "disagree": 0}, "mean_difference": 0.0367, "mean_absolute_difference_as_percent_of_the_mean_size": 0.0, "mean_absolute_difference_in_changes_between_members_as_percent_of_their_mean_size": 13.6}}}, {"quantity": "shift from free Cr(CO)6's Cr bonded to 6 C, in eV", "methods_and_checks": ["Plane-wave PAW DFT in VASP 6.6.1, as the difference of total energies with and without a core hole, corrected on a surface for the hole's periodic images. Each functional takes the same structure, which r²SCAN+rVV10 in our DFT code relaxed, mostly from a learned potential's proposal. Each element's binding energies are tied to one measured line, so the functionals' agreement on their size shows little, and it's their changes between members that test them. The runs have a frozen core, and on our test molecules r²SCAN's 2p shifts of Al, Si, P and S were on average 6 to 7% larger than all-electron PySCF's, by up to 0.6 eV, and some metals' were off by as large a share or more. A small shift whose initial- and final-state parts nearly cancel can be off by a larger one. A member with unlike atoms of an element gives the sort that its note names. Unless the quantity names an element, that atom can be of another element from one member to the next, as the one that binds comes first. Outside metals each face has its own zero, its vacuum level, so a change of binding energy between faces includes that of their potentials, and spectra wouldn't show it as it stands. Members can differ in their site and coverage, and their own records have the known errors."], "members": [{"member": "bare NiSi(010), in the setting Pnma, whose b is the shortest axis", "note": "2p3/2 of Cr in C5CrO5, bonded to 5 C, and to Si and Ni of the surface; counted from free Cr(CO)6's Cr bonded to 6 C; its sort is unchecked against measurements", "r²SCAN": -2.35, "RPBE": -2.43, "PBEsol": -2.39}, {"member": "bare NiAl(110)", "note": "2p3/2 of Cr in C5CrO5, bonded to 5 C and O; counted from free Cr(CO)6's Cr bonded to 6 C; its sort is unchecked against measurements", "r²SCAN": -2.7, "RPBE": -2.76, "PBEsol": -2.71}, {"member": "bare RuAl(110)", "note": "2p3/2 of Cr in C5CrO5, bonded to 5 C and O, and to 2 Al of the surface; counted from free Cr(CO)6's Cr bonded to 6 C; its sort is unchecked against measurements", "r²SCAN": -3.13, "RPBE": -3.12, "PBEsol": -3.02}], "agreement": {"margin": 0.1, "all methods": {"on_each_member's_sign": {"agree": 3, "disagree": 0}, "on_each_pair's_order": {"agree": 3, "disagree": 0}}, "RPBE against r²SCAN": {"on_each_member's_sign": {"agree": 3, "disagree": 0}, "on_each_pair's_order": {"agree": 3, "disagree": 0}, "mean_difference": -0.0433, "mean_absolute_difference_as_percent_of_the_mean_size": 1.8, "mean_absolute_difference_in_changes_between_members_as_percent_of_their_mean_size": 11.5}, "PBEsol against r²SCAN": {"on_each_member's_sign": {"agree": 3, "disagree": 0}, "on_each_pair's_order": {"agree": 3, "disagree": 0}, "mean_difference": 0.02, "mean_absolute_difference_as_percent_of_the_mean_size": 2.0, "mean_absolute_difference_in_changes_between_members_as_percent_of_their_mean_size": 19.2}}}, {"quantity": "O 1s binding energy from the Fermi level, in eV", "methods_and_checks": ["Plane-wave PAW DFT in VASP 6.6.1, as the difference of total energies with and without a core hole, corrected on a surface for the hole's periodic images. Each functional takes the same structure, which r²SCAN+rVV10 in our DFT code relaxed, mostly from a learned potential's proposal. Each element's binding energies are tied to one measured line, so the functionals' agreement on their size shows little, and it's their changes between members that test them. The runs have a frozen core, and on our test molecules r²SCAN's 2p shifts of Al, Si, P and S were on average 6 to 7% larger than all-electron PySCF's, by up to 0.6 eV, and some metals' were off by as large a share or more. A small shift whose initial- and final-state parts nearly cancel can be off by a larger one. A member with unlike atoms of an element gives the sort that its note names. Unless the quantity names an element, that atom can be of another element from one member to the next, as the one that binds comes first. Outside metals each face has its own zero, its vacuum level, so a change of binding energy between faces includes that of their potentials, and spectra wouldn't show it as it stands. Members can differ in their site and coverage, and their own records have the known errors."], "members": [{"member": "bare NiSi(010), in the setting Pnma, whose b is the shortest axis", "note": "1s of O in C5CrO5, bonded to C, and to Si of the surface; its sort is unchecked against measurements", "r²SCAN": 533.27, "RPBE": 533.15, "PBEsol": 533.28}, {"member": "bare NiAl(110)", "note": "1s of O in C5CrO5, bonded to Cr, and to 2 Al and Ni of the surface; its sort is unchecked against measurements", "r²SCAN": 530.05, "RPBE": 530.05, "PBEsol": 530.26}, {"member": "bare RuAl(110)", "note": "1s of O in C5CrO5, bonded to C, and to Ru of the surface; its sort is unchecked against measurements", "r²SCAN": 530.74, "RPBE": 530.79, "PBEsol": 530.94}], "agreement": {"margin": 0.1, "all methods": {"on_each_member's_sign": {"agree": 3, "disagree": 0}, "on_each_pair's_order": {"agree": 3, "disagree": 0}}, "RPBE against r²SCAN": {"on_each_member's_sign": {"agree": 3, "disagree": 0}, "on_each_pair's_order": {"agree": 3, "disagree": 0}, "mean_difference": -0.0233, "mean_absolute_difference_as_percent_of_the_mean_size": 0.0, "mean_absolute_difference_in_changes_between_members_as_percent_of_their_mean_size": 5.3}, "PBEsol against r²SCAN": {"on_each_member's_sign": {"agree": 3, "disagree": 0}, "on_each_pair's_order": {"agree": 3, "disagree": 0}, "mean_difference": 0.14, "mean_absolute_difference_as_percent_of_the_mean_size": 0.0, "mean_absolute_difference_in_changes_between_members_as_percent_of_their_mean_size": 6.2}}}, {"quantity": "shift from free Cr(CO)6's O bonded to C, in eV", "methods_and_checks": ["Plane-wave PAW DFT in VASP 6.6.1, as the difference of total energies with and without a core hole, corrected on a surface for the hole's periodic images. Each functional takes the same structure, which r²SCAN+rVV10 in our DFT code relaxed, mostly from a learned potential's proposal. Each element's binding energies are tied to one measured line, so the functionals' agreement on their size shows little, and it's their changes between members that test them. The runs have a frozen core, and on our test molecules r²SCAN's 2p shifts of Al, Si, P and S were on average 6 to 7% larger than all-electron PySCF's, by up to 0.6 eV, and some metals' were off by as large a share or more. A small shift whose initial- and final-state parts nearly cancel can be off by a larger one. A member with unlike atoms of an element gives the sort that its note names. Unless the quantity names an element, that atom can be of another element from one member to the next, as the one that binds comes first. Outside metals each face has its own zero, its vacuum level, so a change of binding energy between faces includes that of their potentials, and spectra wouldn't show it as it stands. Members can differ in their site and coverage, and their own records have the known errors."], "members": [{"member": "bare NiSi(010), in the setting Pnma, whose b is the shortest axis", "note": "1s of O in C5CrO5, bonded to C, and to Si of the surface; counted from free Cr(CO)6's O bonded to C; its sort is unchecked against measurements", "r²SCAN": -1.92, "RPBE": -1.99, "PBEsol": -1.89}, {"member": "bare NiAl(110)", "note": "1s of O in C5CrO5, bonded to Cr, and to 2 Al and Ni of the surface; counted from free Cr(CO)6's O bonded to C; its sort is unchecked against measurements", "r²SCAN": -5.04, "RPBE": -5.01, "PBEsol": -4.83}, {"member": "bare RuAl(110)", "note": "1s of O in C5CrO5, bonded to C, and to Ru of the surface; counted from free Cr(CO)6's O bonded to C; its sort is unchecked against measurements", "r²SCAN": -4.43, "RPBE": -4.31, "PBEsol": -4.16}], "agreement": {"margin": 0.1, "all methods": {"on_each_member's_sign": {"agree": 3, "disagree": 0}, "on_each_pair's_order": {"agree": 3, "disagree": 0}}, "RPBE against r²SCAN": {"on_each_member's_sign": {"agree": 3, "disagree": 0}, "on_each_pair's_order": {"agree": 3, "disagree": 0}, "mean_difference": 0.0267, "mean_absolute_difference_as_percent_of_the_mean_size": 1.9, "mean_absolute_difference_in_changes_between_members_as_percent_of_their_mean_size": 6.1}, "PBEsol against r²SCAN": {"on_each_member's_sign": {"agree": 3, "disagree": 0}, "on_each_pair's_order": {"agree": 3, "disagree": 0}, "mean_difference": 0.17, "mean_absolute_difference_as_percent_of_the_mean_size": 4.5, "mean_absolute_difference_in_changes_between_members_as_percent_of_their_mean_size": 7.7}}}, {"quantity": "C 1s binding energy from the Fermi level, in eV", "methods_and_checks": ["Plane-wave PAW DFT in VASP 6.6.1, as the difference of total energies with and without a core hole, corrected on a surface for the hole's periodic images. Each functional takes the same structure, which r²SCAN+rVV10 in our DFT code relaxed, mostly from a learned potential's proposal. Each element's binding energies are tied to one measured line, so the functionals' agreement on their size shows little, and it's their changes between members that test them. The runs have a frozen core, and on our test molecules r²SCAN's 2p shifts of Al, Si, P and S were on average 6 to 7% larger than all-electron PySCF's, by up to 0.6 eV, and some metals' were off by as large a share or more. A small shift whose initial- and final-state parts nearly cancel can be off by a larger one. A member with unlike atoms of an element gives the sort that its note names. Unless the quantity names an element, that atom can be of another element from one member to the next, as the one that binds comes first. Outside metals each face has its own zero, its vacuum level, so a change of binding energy between faces includes that of their potentials, and spectra wouldn't show it as it stands. Members can differ in their site and coverage, and their own records have the known errors."], "members": [{"member": "bare NiSi(010), in the setting Pnma, whose b is the shortest axis", "note": "1s of C in CO, bonded to O, and to Ni of the surface; its sort is unchecked against measurements", "r²SCAN": 286.14, "RPBE": 285.95, "PBEsol": 286.18}, {"member": "bare NiAl(110)", "note": "1s of C in C5CrO5, bonded to Cr, and to 2 Ni and 2 Al of the surface; its sort is unchecked against measurements", "r²SCAN": 282.69, "RPBE": 282.86, "PBEsol": 283.1}, {"member": "bare RuAl(110)", "note": "1s of C in CO, bonded to O, and to 2 Ru and Al of the surface; its sort is unchecked against measurements", "r²SCAN": 285.46, "RPBE": 285.4, "PBEsol": 285.6}], "agreement": {"margin": 0.1, "all methods": {"on_each_member's_sign": {"agree": 3, "disagree": 0}, "on_each_pair's_order": {"agree": 3, "disagree": 0}}, "RPBE against r²SCAN": {"on_each_member's_sign": {"agree": 3, "disagree": 0}, "on_each_pair's_order": {"agree": 3, "disagree": 0}, "mean_difference": -0.0267, "mean_absolute_difference_as_percent_of_the_mean_size": 0.0, "mean_absolute_difference_in_changes_between_members_as_percent_of_their_mean_size": 10.4}, "PBEsol against r²SCAN": {"on_each_member's_sign": {"agree": 3, "disagree": 0}, "on_each_pair's_order": {"agree": 3, "disagree": 0}, "mean_difference": 0.197, "mean_absolute_difference_as_percent_of_the_mean_size": 0.1, "mean_absolute_difference_in_changes_between_members_as_percent_of_their_mean_size": 10.7}}}, {"quantity": "shift from free Cr(CO)6's C bonded to O and Cr, in eV", "methods_and_checks": ["Plane-wave PAW DFT in VASP 6.6.1, as the difference of total energies with and without a core hole, corrected on a surface for the hole's periodic images. Each functional takes the same structure, which r²SCAN+rVV10 in our DFT code relaxed, mostly from a learned potential's proposal. Each element's binding energies are tied to one measured line, so the functionals' agreement on their size shows little, and it's their changes between members that test them. The runs have a frozen core, and on our test molecules r²SCAN's 2p shifts of Al, Si, P and S were on average 6 to 7% larger than all-electron PySCF's, by up to 0.6 eV, and some metals' were off by as large a share or more. A small shift whose initial- and final-state parts nearly cancel can be off by a larger one. A member with unlike atoms of an element gives the sort that its note names. Unless the quantity names an element, that atom can be of another element from one member to the next, as the one that binds comes first. Outside metals each face has its own zero, its vacuum level, so a change of binding energy between faces includes that of their potentials, and spectra wouldn't show it as it stands. Members can differ in their site and coverage, and their own records have the known errors."], "members": [{"member": "bare NiSi(010), in the setting Pnma, whose b is the shortest axis", "note": "1s of C in CO, bonded to O, and to Ni of the surface; counted from free Cr(CO)6's C bonded to O and Cr; its sort is unchecked against measurements", "r²SCAN": -2.7, "RPBE": -2.73, "PBEsol": -2.65}, {"member": "bare NiAl(110)", "note": "1s of C in C5CrO5, bonded to Cr, and to 2 Ni and 2 Al of the surface; counted from free Cr(CO)6's C bonded to O and Cr; its sort is unchecked against measurements", "r²SCAN": -6.05, "RPBE": -5.75, "PBEsol": -5.65}, {"member": "bare RuAl(110)", "note": "1s of C in CO, bonded to O, and to 2 Ru and Al of the surface; counted from free Cr(CO)6's C bonded to O and Cr; its sort is unchecked against measurements", "r²SCAN": -3.36, "RPBE": -3.24, "PBEsol": -3.16}], "agreement": {"margin": 0.1, "all methods": {"on_each_member's_sign": {"agree": 3, "disagree": 0}, "on_each_pair's_order": {"agree": 3, "disagree": 0}}, "RPBE against r²SCAN": {"on_each_member's_sign": {"agree": 3, "disagree": 0}, "on_each_pair's_order": {"agree": 3, "disagree": 0}, "mean_difference": 0.13, "mean_absolute_difference_as_percent_of_the_mean_size": 3.7, "mean_absolute_difference_in_changes_between_members_as_percent_of_their_mean_size": 9.9}, "PBEsol against r²SCAN": {"on_each_member's_sign": {"agree": 3, "disagree": 0}, "on_each_pair's_order": {"agree": 3, "disagree": 0}, "mean_difference": 0.217, "mean_absolute_difference_as_percent_of_the_mean_size": 5.4, "mean_absolute_difference_in_changes_between_members_as_percent_of_their_mean_size": 10.4}}}, {"quantity": "shift from the substrate's own line, of a surface atom that the species has changed, in eV", "methods_and_checks": ["Plane-wave PAW DFT in VASP 6.6.1, as the difference of total energies with and without a core hole, corrected on a surface for the hole's periodic images. Each functional takes the same structure, which r²SCAN+rVV10 in our DFT code relaxed, mostly from a learned potential's proposal. Each element's binding energies are tied to one measured line, so the functionals' agreement on their size shows little, and it's their changes between members that test them. The runs have a frozen core, and on our test molecules r²SCAN's 2p shifts of Al, Si, P and S were on average 6 to 7% larger than all-electron PySCF's, by up to 0.6 eV, and some metals' were off by as large a share or more. A small shift whose initial- and final-state parts nearly cancel can be off by a larger one. A member with unlike atoms of an element gives the sort that its note names. Unless the quantity names an element, that atom can be of another element from one member to the next, as the one that binds comes first. Outside metals each face has its own zero, its vacuum level, so a change of binding energy between faces includes that of their potentials, and spectra wouldn't show it as it stands. Members can differ in their site and coverage, and their own records have the known errors."], "members": [{"member": "bare NiSi(010), in the setting Pnma, whose b is the shortest axis", "note": "2p3/2 of surface Ni bonded to 4 Si, and to C of the species; the mean of 1 at -0.42 and 1 at 0.01 in r²SCAN; its sort is unchecked against measurements", "r²SCAN": -0.2, "RPBE": -0.19, "PBEsol": -0.18}, {"member": "bare NiAl(110)", "note": "2p3/2 of surface Al bonded to 6 Ni and 4 Al, and to O and C of the species; its sort is unchecked against measurements", "r²SCAN": 0.6, "RPBE": 0.55, "PBEsol": 0.53}, {"member": "bare RuAl(110)", "note": "2p3/2 of surface Al bonded to 6 Ru and 3 Al, and to 2 C and Cr of the species; its sort is unchecked against measurements", "r²SCAN": 0.68, "RPBE": 0.64, "PBEsol": 0.64}], "agreement": {"margin": 0.1, "all methods": {"on_each_member's_sign": {"agree": 3, "disagree": 0}, "on_each_pair's_order": {"agree": 2, "disagree": 0, "too_close_to_tell": 1}}, "RPBE against r²SCAN": {"on_each_member's_sign": {"agree": 3, "disagree": 0}, "on_each_pair's_order": {"agree": 2, "disagree": 0, "too_close_to_tell": 1}, "mean_difference": -0.0267, "mean_absolute_difference_as_percent_of_the_mean_size": 6.8, "mean_absolute_difference_in_changes_between_members_as_percent_of_their_mean_size": 6.8}, "PBEsol against r²SCAN": {"on_each_member's_sign": {"agree": 3, "disagree": 0}, "on_each_pair's_order": {"agree": 2, "disagree": 0, "too_close_to_tell": 1}, "mean_difference": -0.03, "mean_absolute_difference_as_percent_of_the_mean_size": 8.8, "mean_absolute_difference_in_changes_between_members_as_percent_of_their_mean_size": 10.2}}}]}